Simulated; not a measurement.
{"formula": "Bi2Se3", "space_group": "R-3m", "property": "point defect", "of": {"defect": "interstitial Se"}, "method": {"name": "HSE06 supercell at one k-point, with the atoms relaxed from where r²SCAN+rVV10 left them after a search in PBEsol, and corrected for its size, with r²SCAN+rVV10's changes of energy in a larger supercell of 95 atoms", "program": "VASP 6.6.1, with our DFT code for the band gap and the permittivities, and pydefect 0.10.1 for the correction", "known_error": "This sort of defect wasn't checked systematically, but donors' levels deeper than 0.1 eV were 0.3 eV from measured ones on average, and anion vacancies' 0.5 eV; those tests had no larger supercell and no relaxation in the hybrid."}, "notes": ["Charges from +4 to −2 were calculated, in a supercell of 50 atoms whose images lie 11.0 Å apart. There, at one mean-value k-point, away from Γ, VASP relaxed 33 defect structures with PBEsol, and then, with r²SCAN+rVV10, the best at each charge that the defect held. A relaxation stops, often at its first step in the second functional, once it is predicted to gain under 4 meV more in the first or 8 meV in the second, and that gain is counted. One that runs out of steps may have up to 50 meV left. The size correction (after Kumagai and Oba) uses a static permittivity of 14 to 81 by axis.", "Each charge's spin was chosen in PBEsol, at a k-point that splits degenerate levels, so a higher one may be the true one. Only its likeliest places were calculated, so a lower one may have been missed. Only the nearest neighbours are listed, so longer bonds may be left out.", "The remaining notes are on the crystal's structure and ground state.", "Without spin–orbit coupling, the gap in r²SCAN+rVV10 of a compound of Pb, Bi or Po can be far wider than the real one, as it is in PbTe and Bi₂Te₃.", "With spin–orbit coupling a gap in r²SCAN+rVV10 is usually too narrow, so it needn't be nearer the real one than the gap without."], "values": {"host_band_gap_eV": 0.79}, "structure": {"cell": {"a": 4.144, "c": 29.345}, "sites": [["Bi", "6c", 0, 0, 0.3992], ["Se", "3a", 0, 0, 0], ["Se", "6c", 0, 0, 0.2145]], "relaxed_in": "r²SCAN+rVV10", "starting_structure": "a measured one from the Crystallography Open Database"}, "ground_state": {"method": "r²SCAN+rVV10", "program": "our DFT code", "energy_above_hull_meV_per_atom": 0, "magnetic_order": "none"}, "notes_on_the_results": {"notes": ["VASP then relaxed the perfect cell and six of the defect's structures in HSE06, on the same lattice but without dispersion forces. The perfect cell's atoms moved by up to 0.04 Å, which gained 0.06 eV, and the defect's structures were given the same moves beforehand. The valence-band top is the perfect cell's highest level, moved by r²SCAN's step from its k-point to the true top. The gap of 0.79 eV is HSE06's by our DFT code on r²SCAN's structure, less the 0.03 eV by which relaxing narrowed it at the cell's k-point. Spin–orbit coupling is left out, and may narrow that gap by up to about 1 eV.", "With r²SCAN+rVV10, VASP also relaxed the states that are stable or nearly so in a larger supercell, of 95 atoms whose images lie 14.3 Å apart, and corrected them likewise. That changed their energies by +0.48 eV at +4, +0.28 eV at +3, −0.07 eV at +2, −0.01 eV at +1 and 0.00 eV at 0. HSE06 wasn't run in that cell, and its energies at those charges are given the same changes.", "As the Fermi level rises through the gap, the defect's charge goes from +2 to 0. (+2/0) lies 0.32 eV above the valence-band top and 0.47 eV below the conduction-band bottom. It takes more than one electron at once (negative U), and there the charge +1 lies 0.15 eV higher. No negative state was found to be stable in the gap (though the crossing (0/−2) lies only 0.45 eV inside the conduction band).", "Counting from the valence-band top, the study from r²SCAN+rVV10's energies, in HSE06's gap of 0.82 eV on r²SCAN's structure, has (+2/0) at 0.21 eV.", "At a charge of 0, it has 1 Se at 2.36 Å and 1 Bi at 2.69 Å, and one Se atom has moved 1.1 Å away from it. At a charge of +2, it has 2 Se at 2.30 to 2.36 Å, and one Se atom has moved 1.0 Å away from it.", "At a charge of +4 it can rearrange, but the best such structure that was found misses being stable by 0.15 eV where it comes nearest: it has 6 Se at 2.66 Å.", "The defect's own relaxation in HSE06 gained 0.06 eV at +4, 0.04 eV at +3, 0.06 eV at +2, 0.02 eV at +1, 0.02 eV at 0 and 0.02 eV at −2.", "The following capture's numbers are only for information, and aren't settled, since one of its two states isn't counted as stable. At a charge of +1 the defect can capture a hole from the valence-band top, which frees 0.48 eV. The atoms then move, by 8.2 amu^½ Å in mass-weighted distance, and give 0.54 eV to phonons, which is more than that, so it gives off no light. Of that relaxation, 0.07 eV is the correction for the cell's size, mostly for the ions' polarisation beyond it. The motion and its forces are only those within the cell. By the forces that set off that motion, the phonons' mean energy is 6 meV, and so the Huang–Rhys factor is 83. The two states' parabolas cross 0.00 eV up, which is the classical barrier to capture without light. Any error in HSE06's gap passes into these energies. This capture is at the level (+2/+1), 0.48 eV above the valence-band top and 0.32 eV below the conduction-band bottom. That isn't among the levels above, since the state at a charge of +1 misses being stable by 0.15 eV where it comes nearest. In that state, with one unpaired electron and 44% of the atoms' spin on one Se, it has 1 Se at 2.29 Å and 1 Bi at 2.78 Å, and one Se atom has moved 1.0 Å away from it."]}, "run_times": {"this_property": ["Our DFT code, r²SCAN single point, 2 runs (5 atoms): 5 s (100 k-points) and 8 s (338 k-points) on 4 vCPUs (AMD EPYC).", "Our DFT code, r²SCAN single point with band energies, 3 runs (5 atoms): from 4 s (121 k-points, bands at 4 k-points) to 13 s (200 k-points, bands at 104 k-points) on 4 vCPUs (AMD EPYC), summing to 25 s.", "Our DFT code, HSE06 single point with band energies (5 atoms, 121 k-points, bands at 4 k-points): 66 s on 16 vCPUs (AMD EPYC).", "Our DFT code, r²SCAN DFPT Γ-point phonons, permittivity and Born charges with their ground state (5 atoms, 338 k-points, further k-points of its own for the field's response): 59 s on 16 vCPUs (AMD EPYC).", "pydefect, finite-size charge corrections, 42 runs: 2 to 4 s each on 4 vCPUs, summing to 1.8 min.", "Its runs, timed or not, include those on the perfect crystal, and the semilocal search for the defect's structures."]}}